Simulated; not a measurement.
{"title": "A matched pair for the selective deposition of SiGe or Ge: GeH₄, with no inhibitor, on H-terminated SiGe and on SiO₂", "precursor": "GeH₄ [germane]", "series": ["Selective deposition: GeH₄ [germane], with no inhibitor, on two surfaces. The first is each member in turn, and the second is amorphous SiO₂ with 4.1 OH per nm²", "Selective deposition: each precursor, with no inhibitor, on two surfaces. The first is Si₀.₅Ge₀.₅(100)-(2×1), with one H on each dimer atom, and the second is amorphous SiO₂ with 4.1 OH per nm²"], "method": "Plane-wave PAW DFT, on periodic slabs. Learned potentials quenched any glass and proposed the poses and paths, and r²SCAN+rVV10 refined the lowest, so it gives the structures, bond lengths and charges. The other functionals' energies are single points on those structures, with hybrids only where the slab has a gap. A lower pose or path may exist, and only a few sorts of first reaction were searched.", "known_errors": "Such calculations failed our test of whether they predict a measured selectivity. A kinetic rule, which we fixed beforehand, turned their energies into a call of growth on one surface, on the other, or with no selectivity. It was right for 22 of 50 published cases (44%), where always saying “no selectivity” is right for 25. Of the 25 selective cases it got 6 and had 3 backwards, and it called 9 of the other 25 selective. Where all the functionals agreed it was right for 19 of 38. On 24 further cases it got 11, as does that same guess. This tests the slabs, the energies and that rule together, and says nothing of any one energy's accuracy. The simpler comparisons of rates that are given here weren't tested themselves, and neither they nor the methods' agreement should be read as a forecast of whether or where a film grows. Each surface is one small, ideal patch, which is taken to stay as it is. A rate is that of the most reactive site that was found, however scarce, so a face with few such sites can seem as reactive as one with many. Steps, grain boundaries, dirt, later reactions, the precursor's decomposition in the gas and the growth of nuclei are left out, so a ratio of first steps' rates isn't a film's selectivity. This method's transition states missed our check against measurements: r²SCAN+rVV10 put 18 of 19, mostly of small molecules on silicon and metals, lower against the gas than experiments do, and was off by 0.38 eV on average (76% of their mean size, or 3.7 decades in a rate at 250 °C), and rev-vdW-DF2 by 0.30 eV (59%). A second check judged r²SCAN+rVV10's mean errors by pass marks that we fixed beforehand. Its measurements are mostly of small molecules, and its desorptions mostly of weakly bound ones, near 200 K. The 55 free-energy barriers to desorption from metals were 22% off, mostly too high, which passes, but is no better than guessing one value for all (rev-vdW-DF2 was 30% off, mostly too low, and misses). Without Au and Ag r²SCAN+rVV10's error is 32%, which would miss. The 31 on bare oxides and graphite were 18% off, which passes (rev-vdW-DF2 was 29% off, and misses). The 20 prefactors of desorption were 1.5 decades off, mostly too high, which only just passes, but is no better than guessing one value for all. The 16 free-energy barriers to a first reaction on metals were 26% off, mostly too low, which misses (rev-vdW-DF2 was 26% off, mostly too low, and misses). The 14 free-energy barriers to a layer's decomposition on metals were 51% off, mostly too high, which misses, and is no better than guessing one value for all (rev-vdW-DF2 was 50% off, and misses). The worst was four times too high, in a perfect layer that left its fragments no free site, and 3 more layers gave no value. The 10 chances that a precursor reacts at a collision were 4.2 decades off, too high in 8, which misses, and is no better than guessing one value for all (rev-vdW-DF2 was 4.0 decades off, too high in 8, and misses). About half of those references are our estimates from the dose that saturates a face, whereas the calculation is for its best site. The 12 chances that H₂ or CH₄ reacts at a collision with a metal were 1.6 decades off, too high in 12, which passes (rev-vdW-DF2 was 1.0 decades off, too high in 10, and passes). The 43 full layers' densities were 27% off, which misses. On metals the outcome was right for 42 of 43 molecules that react on heating, and 18 of 27 that leave whole, which misses. Another 5 of its slowest cases hadn't ended. No rate was checked for a precursor of Mo, Ru or Hf, on a native oxide, or for any precursor on a layer. Our H-terminated SiGe(100) is taken to keep all its H, but a dimer's loss of H₂ costs only 1.7 eV on average in r²SCAN+rVV10. So a hot face has some bare dimers, whose reactions are left out, and can outweigh those that are given. The SiO₂ slab isn't in its lowest form. The values here count from the slab as it was prepared, unless they say otherwise.", "definitions": "Energies are electronic ones, in eV, with no zero-point term. A binding energy, a top and a reaction energy count from the surface and the molecule apart, and are negative where they lie lower. A reaction's top is its highest saddle, or what stands in for one, and its products may lie higher still. Its barrier is that top above the whole molecule's bound state, as it's given. No barrier was searched between that state and the gas or a path's start, so the desorption barrier is taken as the binding's size. A reaction's values are those of the site where its path was followed, and its product may lie lower at another. A table of the fastest reaction's rates takes each method's own fastest at each temperature. A star marks what is bound to the surface, and ·H a molecule or ligand that has taken up a hydrogen.", "rates": {"about": "Rates are by transition-state theory, from each named method's energies on r²SCAN+rVV10's structures, with a value for each temperature. The spread is the range of the methods' logarithms. rev-vdW-DF2 and optB88-vdW are close kin, so their agreement shows little. Gases are ideal, with their translation, rigid rotation, symmetry number and spin. Calculated vibrations are r²SCAN+rVV10's harmonic ones, of the whole molecule and of the surface's light atoms that it engages. A small imaginary one counts as real, and any under 50 cm⁻¹ is raised to that. Estimated vibrations come from a rule of ours, which turns a gas's rigid motions into soft vibrations and is fitted to calculated ones, so their prefactors are only typical ones. On 919 calculated states, most of them outside that fit, it misses the free energy's thermal part by 12% on average (about 13-fold in a rate at 280 °C), and by far more with bulky ligands, so it's shifted to match a like calculated state where there is one. Every site is taken to cover 0.2 nm², to match the calculated one, to ignore its neighbours and to trap each molecule that strikes it while it's empty. Desorption follows from that by detailed balance. “At once” marks a constant over kT/h, about 10¹³ s⁻¹, where this theory fails and no spread is given. A reaction's rate is how fast an unreacted site is converted for good, if that were its only reaction. A product can fall back until its by-product leaves, or until a further step uses it up, which is assumed to take a second. Only the time that a site spends unreacted is counted, so a rate can exceed that step's. The rate includes the wait for a molecule, so it can't exceed the collisions, and methods that all reach that limit may still differ on the barrier. Tunnelling, other conformers and a weakly bound molecule's free gliding are left out, so the spread isn't the whole error. These are single steps on an ideal face, and not rates of growth.", "celsius": [400, 500, 600], "pressures_Pa": {"precursor": 10}}, "surfaces": {"H-terminated SiGe": {"is": "Si₀.₅Ge₀.₅(100)-(2×1), with one H on each dimer atom", "note": "The alloy is one random arrangement, with each layer half Ge and every dimer Si–Ge, whereas Ge gathers at a real face.", "slab's_band_edges_from_the_vacuum_eV": {"r²SCAN+rVV10": {"highest_filled": -5.06, "lowest_empty": -3.38}, "HSE06-D3(BJ)": {"highest_filled": -5.27, "lowest_empty": -3.2}}}, "SiO₂": {"is": "amorphous SiO₂ with 4.1 OH per nm²", "note": "This is one patch of 1.5 nm² of one glass, whose sites differ from each other and from other patches'. It has strained small rings, and hollows about 5 Å deep.", "its_form_here": "These are the values of another form of the surface, 0.02 eV below the prepared one in r²SCAN+rVV10, to which it relaxed once a molecule was taken off.", "slab's_band_edges_from_the_vacuum_eV": {"r²SCAN+rVV10": {"highest_filled": -7.92, "lowest_empty": -1.73}, "HSE06-D3(BJ)": {"highest_filled": -8.86, "lowest_empty": -1.55}}}}, "precursor_on_the_clean_surfaces": {"H-terminated SiGe": {"cell": "1.22 nm², 80 atoms before the gas, 2×2 k-points and 510 eV", "whole_molecule": {"held_by": "no bond or hydrogen bond, going by distances", "shortest_distances_Å": {"its Ge to the face's H": 3.1}, "binding_energy_eV": {"r²SCAN+rVV10": -0.21, "rev-vdW-DF2": -0.2, "optB88-vdW": -0.27, "HSE06-D3(BJ)": -0.32, "ωB97M-V": -0.28, "spread": "0.12 eV (57%)"}, "vibrations": "calculated", "desorption": {"log10_rate_constant_per_second": {"r²SCAN+rVV10": ["at once", "at once", "at once"], "rev-vdW-DF2": ["at once", "at once", "at once"], "optB88-vdW": [12.7, 12.8, 12.9], "HSE06-D3(BJ)": [12.4, 12.5, 12.7], "ωB97M-V": [12.7, 12.8, 12.9]}}}, "fastest_reaction_by_r²SCAN+rVV10_at_500_C": {"equation": "Ge–H* + GeH₄ → Ge–GeH₃* + H₂", "sort": "exchange of its H with the face's Ge–H", "lengths_at_its_top_Å": {"Ge–H, parting": 2.08, "H–H, forming": 0.81, "Ge–Ge, forming": 3.78}, "barrier_eV": {"r²SCAN+rVV10": 2.04, "rev-vdW-DF2": 1.78, "optB88-vdW": 1.82, "HSE06-D3(BJ)": 2.03, "ωB97M-V": 2.4, "spread": "0.62 eV (30%)"}, "top_eV": {"r²SCAN+rVV10": 1.83, "rev-vdW-DF2": 1.58, "optB88-vdW": 1.54, "HSE06-D3(BJ)": 1.71, "ωB97M-V": 2.12, "spread": "0.58 eV (32%)"}, "reaction_energy_with_the_by_product_in_the_gas_eV": {"r²SCAN+rVV10": -0.41, "rev-vdW-DF2": -0.46, "optB88-vdW": -0.52, "HSE06-D3(BJ)": -0.5, "ωB97M-V": -0.36, "spread": "0.16 eV (39%)"}, "desorption_barrier_of_the_by_product_eV": {"r²SCAN+rVV10": 0.01, "rev-vdW-DF2": 0.02, "optB88-vdW": 0.03, "HSE06-D3(BJ)": 0.03, "ωB97M-V": 0.02, "spread": "0.02 eV"}, "vibrations": "calculated", "log10_prefactor_per_second_at_500_C": 12.3}, "log10_rate_of_the_fastest_reaction_per_site_per_second": {"r²SCAN+rVV10": [-11.7, -9.8, -8.4], "rev-vdW-DF2": [-9.9, -8.2, -6.9], "optB88-vdW": [-9.6, -8.0, -6.7], "HSE06-D3(BJ)": [-10.8, -9.0, -7.7], "ωB97M-V": [-13.9, -11.7, -10.0], "spread": [4.3, 3.7, 3.3]}, "other_reactions": [{"equation": "GeH₄ → GeH₃* + H*, opening one of the face's Si–Ge bonds", "r²SCAN+rVV10": {"top_eV": 1.89, "reaction_energy_eV": -0.38}}, {"equation": "Si–H* + GeH₄ → Si–GeH₃* + H₂", "r²SCAN+rVV10": {"top_eV": 2.1, "reaction_energy_with_the_by_product_in_the_gas_eV": -0.3}}]}, "SiO₂": {"cell": "1.45 nm², 101 atoms before the gas, 1×1 k-points and 540 eV", "whole_molecule": {"held_by": "no bond or hydrogen bond, going by distances", "shortest_distances_Å": {"its Ge to the face's O": 3.25}, "bader_charge_of_the_bound_molecule_e": 0.02, "binding_energy_eV": {"r²SCAN+rVV10": -0.32, "rev-vdW-DF2": -0.29, "optB88-vdW": -0.42, "HSE06-D3(BJ)": -0.41, "ωB97M-V": -0.36, "spread": "0.13 eV (41%)"}, "vibrations": "calculated", "desorption": {"log10_prefactor_per_second_at_500_C": 13.8, "log10_rate_constant_per_second": {"r²SCAN+rVV10": [12.7, 12.8, 12.9], "rev-vdW-DF2": [12.9, 13.0, 13.1], "optB88-vdW": [11.9, 12.1, 12.3], "HSE06-D3(BJ)": [12.0, 12.2, 12.4], "ωB97M-V": [12.3, 12.5, 12.7], "spread": [1.0, 0.9, 0.8]}}}, "fastest_reaction_by_r²SCAN+rVV10_at_500_C": {"equation": "O–H* + GeH₄ → O–GeH₃* + H₂", "sort": "exchange of its H with the face's O–H", "lengths_at_its_top_Å": {"O–H, parting": 1.84, "Ge–H, parting": 2.18, "H–H, forming": 0.78, "Ge–O, forming": 2.75}, "barrier_eV": {"r²SCAN+rVV10": 1.7, "rev-vdW-DF2": 1.58, "optB88-vdW": 1.61, "HSE06-D3(BJ)": 1.82, "ωB97M-V": 1.8, "spread": "0.24 eV (14%)"}, "top_eV": {"r²SCAN+rVV10": 1.38, "rev-vdW-DF2": 1.29, "optB88-vdW": 1.19, "HSE06-D3(BJ)": 1.41, "ωB97M-V": 1.44, "spread": "0.25 eV (18%)"}, "reaction_energy_with_the_by_product_in_the_gas_eV": {"r²SCAN+rVV10": -0.23, "rev-vdW-DF2": -0.19, "optB88-vdW": -0.32, "HSE06-D3(BJ)": -0.18, "ωB97M-V": -0.24, "spread": "0.14 eV (61%)"}, "desorption_barrier_of_the_by_product_eV": {"r²SCAN+rVV10": 0.06, "rev-vdW-DF2": 0.05, "optB88-vdW": 0.08, "HSE06-D3(BJ)": 0.07, "ωB97M-V": 0.07, "spread": "0.03 eV"}, "vibrations": "calculated", "log10_prefactor_per_second_at_500_C": 11.3}, "log10_rate_of_the_fastest_reaction_per_site_per_second": {"r²SCAN+rVV10": [-9.4, -8.0, -6.9], "rev-vdW-DF2": [-8.7, -7.4, -6.3], "optB88-vdW": [-7.9, -6.7, -5.7], "HSE06-D3(BJ)": [-9.6, -8.2, -7.0], "ωB97M-V": [-9.8, -8.3, -7.2], "spread": [1.9, 1.6, 1.5]}, "other_reactions": [{"equation": "GeH₄ → GeH₃* + H*, with the H going to the face's O, opening one of the face's Si–O bonds", "r²SCAN+rVV10": {"top_eV": 2.11, "reaction_energy_eV": 0.47}, "notes_on_the_results": {"doubts": ["At 500 °C its product mostly falls back."]}}]}}, "comparison": {"about": "These are calculated steps on ideal slabs, and no forecast of whether or where a film grows, even where the methods agree. A rule that we built on such steps called 22 of 50 published cases of selective deposition rightly (44%), where always saying “no selectivity” gets 25. What follows comes from the same states as the rates above. The precursor's uptake is how often an empty site gains it for at least a second. Where the bound molecule stays that long, every collision is assumed to count, less any that a calculated saddle before that state turns back. Otherwise it's the collisions times the chance of its likeliest reaction that leaves its central atom there. It has a range where a product can fall back or carry that atom off, or where the whole molecule, if it ignored its neighbours, would fill most sites but leaves within a second, as the further step that uses that state up takes a second or no time. Where r²SCAN+rVV10 has a by-product leave within that second, its calculated exit is the further step, and gives no range.", "log10_of_the_precursor's_uptake_on_H-terminated SiGe_over_that_on_SiO₂": {"r²SCAN+rVV10": [-2.3, -1.9, -1.5], "rev-vdW-DF2": [-1.2, -0.9, -0.6], "optB88-vdW": [-1.7, -1.3, -1.0], "HSE06-D3(BJ)": [-1.2, -0.9, -0.6], "ωB97M-V": [-4.1, -3.4, -2.9], "spread": [2.9, 2.5, 2.3]}, "at_500_C": "By r²SCAN+rVV10, on H-terminated SiGe the precursor is taken up by reacting (Ge–H* + GeH₄ → Ge–GeH₃* + H₂), at about 10^-10 s⁻¹. On H-terminated SiGe every H is taken to stay, but some may leave as H₂ at this temperature, and the uptake at the freed atoms, which is left out, could be far faster and so overturn any lead of the other face's. On SiO₂ the precursor is taken up by reacting (O–H* + GeH₄ → O–GeH₃* + H₂), at about 10^-8 s⁻¹. Its calculated uptake is at least tenfold faster on SiO₂ by r²SCAN+rVV10, optB88-vdW and ωB97M-V, but within tenfold on the two by rev-vdW-DF2 and HSE06-D3(BJ). It's under 10^-4 s⁻¹ on both by all 5 methods."}, "run_times": {"about": "Measured hours of all the calculations that this pair draws on, most of which other records share. A card is a GPU.", "programs": ["dft", "dft", "PET-MAD-S 1.6.0", "simple-dftd3 1.7"], "r²SCAN+rVV10": {"core_hours": 116.14}, "rev-vdW-DF2": {"core_hours": 8.03}, "optB88-vdW": {"core_hours": 8.37}, "HSE06-D3(BJ)": {"core_hours": 38.67}, "ωB97M-V": {"core_hours": 103.07, "card_hours": 0.01}, "searches, and other runs": {"core_hours": 88.01, "card_hours": 0.1}}}